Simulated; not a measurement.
{"formula": "LaInO3", "space_group": "R-3c", "property": "Bader charges", "method": {"name": "r²SCAN, with Bader's analysis of the density", "program": "our DFT code", "known_error": "In our tests on over 100 crystals, our DFT code's and VASP's mean charges of an element differed by 0.01 e in the median, and by about 0.3 e at most, in perchlorates, where our DFT code's match a calculation with all the electrons."}, "notes": ["A Bader charge is not an oxidation state: in a salt it's usually smaller, and in an alloy it also counts how the atoms share the space.", "Our own script averages the atoms' charges, and gives any maximum of the density on a bond between two like atoms of a non-metal or metalloid to those atoms.", "The remaining notes are on the crystal's structure and ground state.", "The gap in r²SCAN is typically 20 to 30% too narrow, by our tests."], "structure": {"cell": {"a": 5.891, "c": 14.05}, "sites": [["La", "6a", 0, 0, 0.25], ["In", "6b", 0, 0, 0], ["O", "18e", 0.3977, 0, 0.25]], "relaxed_in": "r²SCAN", "starting_structure": "a guess, made by putting other elements into a known structure and scaling its cell"}, "values": {"mean_charges_e": {"La": 2.14, "In": 1.95, "O": -1.36}, "mean_basin_volumes_Å3": {"La": 18.9, "In": 11.0, "O": 13.5}}, "ground_state": {"method": "r²SCAN", "program": "our DFT code", "energy_above_hull_meV_per_atom": 40, "magnetic_order": "none"}, "notes_on_the_results": {"notes": ["The remaining notes are on the crystal's structure and ground state.", "The crystal lies 40 meV per atom above another structure of this formula, a measured one (COD 2013696) in space group Pnma."]}, "run_times": {"this_property": ["Our DFT code, r²SCAN single point with Bader charges (10 atoms, 7×7×7 k-mesh): 9 s on 4 vCPUs (AMD EPYC)."]}}